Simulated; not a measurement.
{"formula": "Cr3Fe2N", "space_group": "P4_12_12", "property": "relaxed structure and formation energy", "method": {"name": "r²SCAN", "program": "dft", "known_error": "On magnetic metals in our tests, it missed measured formation enthalpies by 0.08 eV per atom and volumes by 2% on average. Its competing phases and elements may have used any of our builds. Put on one zero, their energies agreed within 0.13 meV per atom in nine of ten, but about one magnetic run in fifty ended in another state."}, "notes": ["A learned potential took the relaxation's first steps, and DFT finished it. No distortion of lower symmetry was looked for, except any that an order of spins or orbitals brings, so the crystal may be unstable against one.", "The hull is built from a list of measured and predicted phases of these elements, in the same method. Most of those were relaxed by a learned potential and then loosely by DFT, which in a few left the potential's cell as it was.", "In our tests the cohesive energies of 22 transition metals missed by 0.4 eV per atom on average, and a compound carries its elements' errors in proportion.", "The states at the Fermi level are averaged over about 0.1 eV.", "A label such as Cr1 counts that element's sites, in the structure's order.", "A non-collinear magnetic order, of which none was calculated, may be lower.", "r²SCAN can give a metal moments that are too large, or that the real one lacks, and can choose the wrong order.", "r²SCAN puts the magnetic metals Cr, Fe and Co too low in energy beside many of their compounds, so this crystal's energy above the hull may be too high."], "structure": {"cell": {"a": 6.477, "c": 6.353}, "sites": [["Cr", "4a", 0.0383, 0.0383, 0], ["Cr", "8b", 0.1267, 0.2904, 0.3271], ["Fe", "8b", 0.0606, 0.6814, 0.2096], ["N", "4a", 0.6324, 0.6324, 0]], "relaxed_in": "r²SCAN", "before_relaxation": {"source": "a calculated one from the Alexandria database", "space_group": "P4_132", "cell": {"a": 6.254}, "sites": [["Cr", "12d", 0.125, 0.203, 0.453], ["Fe", "8c", 0.0685, 0.0685, 0.0685], ["N", "4a", 0.375, 0.375, 0.375]]}}, "values": {"formation_energy_eV_per_atom": -0.05, "energy_above_hull_meV_per_atom": 238, "cohesive_energy_eV_per_atom": 4.15, "band_gap_eV": 0.0, "states_at_fermi_level_per_eV_per_atom": 0.72, "unenhanced_sommerfeld_coefficient_mJ_per_K2_per_mol_of_atoms": 1.69, "density_g_per_cm3": 7.02, "volume_Å3_per_atom": 11.11, "magnetic_order": "ferrimagnetic", "kind_of_order_is_decided_in_this_method": true, "net_moment_μB_per_formula_unit": 2.64, "dimensions_of_bonding": 3, "is_polar": false, "nearest_neighbours_Å": {"Cr–N": 1.97, "Fe–Fe": 2.36}, "neighbours": {"Cr1": "2 N at 2.03 Å (160° apart), 6 Cr (2 at 2.62, 2 at 2.70 and 2 at 2.74 Å) and 6 Fe (4 at 2.67 and 2 at 2.77 Å)", "Cr2": "2 N at 1.97 and 2.03 Å (157° apart), 6 Fe at 2.55 to 2.81 Å and 6 Cr at 2.62 to 2.75 Å", "Fe": "3 Fe (2 at 2.36 and 1 at 2.42 Å) and 9 Cr at 2.55 to 2.81 Å", "N": "6 Cr (2 at 1.97 and 4 at 2.03 Å)"}, "lowest_mixture_of_other_formulas": [{"formula": "CrN", "space_group": "Fm-3m", "share_of_atoms": 0.333, "formation_energy_eV_per_atom": -0.862, "structure_is_from": "the Materials Project"}, {"formula": "Cr", "share_of_atoms": 0.333}, {"formula": "Fe", "share_of_atoms": 0.333}], "energy_above_that_mixture_meV_per_atom": 238}, "notes_on_the_results": {"notes": ["The crystal's relaxation began in space group P4_132 with 24 atoms in the primitive cell, and didn't keep that symmetry.", "The formation energy is relative to antiferromagnetic bcc Cr, ferromagnetic bcc Fe and N₂ molecules.", "Another structure of this formula, one from Alexandria in space group C2, lies 20 meV per atom above the crystal."]}, "run_times": {"relaxation_and_ground_state": ["The learned potential PET-OMat, first guess at the structure, which DFT may not use (24 atoms): 8 s on 4 vCPUs (Intel Xeon).", "r²SCAN single point, 3 runs (24 atoms): from 11 s (32 k-points, spin-polarised) to 21 s (54 k-points, spin-polarised) on 4 vCPUs (AMD EPYC), summing to 45 s.", "r²SCAN single point, 102 runs (spin-polarised): from 12 s to 26 min (both of those: 24 atoms, 256 k-points, light settings) on 16 vCPUs, summing to 4.4 h.", "r²SCAN relaxation, 9 runs (24 atoms, spin-polarised): from 37 s (256 k-points, 6 steps) to 12 min (256 k-points, 12 steps) on 16 vCPUs, summing to 39 min.", "r²SCAN single point, with its SCF unconverged (24 atoms, 256 k-points, spin-polarised, light settings): 11 min on 16 vCPUs (AMD EPYC).", "r²SCAN single point (24 atoms, 256 k-points, spin-polarised, light settings): 6.3 min on 32 vCPUs (AMD EPYC).", "r²SCAN relaxation, with its SCF unconverged, 2 runs (24 atoms, 128 k-points, spin-polarised): 2.1 to 3.8 min each on 16 vCPUs.", "r²SCAN relaxation, 2 runs (24 atoms, 128 k-points, spin-polarised): 12 min (7 steps) and 19 min (9 steps) on 16 vCPUs (Intel Xeon).", "r²SCAN single point with band energies (24 atoms, 320 k-points, bands at 90 k-points, spin-polarised): 2.6 min on 16 vCPUs (Intel Xeon).", "Together these used 97 vCPU-hours."]}}